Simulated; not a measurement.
{"series": "Core levels after adsorption of COS on the metals, nitrides and oxides that meet in selective deposition", "what_changes": "the surface", "about": "These values are gathered from the members' own records, and the series may have further members that aren't given here. A pair of members is compared in the methods that have both. The methods disagree on it if two put it in opposite orders, each by more than any stated margin, and it's otherwise too close to tell if one is within that margin. Signs are counted likewise. A percentage is null where the mean size is within the margin. Agreement between methods doesn't show that they're right.", "quantities": [{"quantity": "S 2p3/2 binding energy from the Fermi level, in eV", "methods_and_checks": ["Plane-wave PAW DFT in VASP 6.6.1, as the difference of total energies with and without a core hole, corrected on a surface for the hole's periodic images. Each functional takes the same structure, which r²SCAN+rVV10 in our DFT code relaxed, mostly from a learned potential's proposal. Each element's binding energies are tied to one measured line, so the functionals' agreement on their size shows little, and it's their changes between members that test them. The runs have a frozen core, and on our test molecules r²SCAN's 2p shifts of Al, Si, P and S were on average 6 to 7% larger than all-electron PySCF's, by up to 0.6 eV, and some metals' were off by as large a share or more. A small shift whose initial- and final-state parts nearly cancel can be off by a larger one. A member with unlike atoms of an element gives the sort that its note names. Unless the quantity names an element, that atom can be of another element from one member to the next, as the one that binds comes first. Outside metals each face has its own zero, its vacuum level, so a change of binding energy between faces includes that of their potentials, and spectra wouldn't show it as it stands. Members can differ in their site and coverage, and their own records have the known errors."], "members": [{"member": "bare Ru(0001)", "note": "2p3/2 of S in COS, bonded to C, and to Ru of the surface; its sort is unchecked against measurements", "r²SCAN": 163.63, "RPBE": 163.54, "PBEsol": 163.54}, {"member": "Ru(0001), with a quarter layer of O in hcp hollows (2×2)", "note": "2p3/2 of S in COS, bonded to C, and to 2 Ru of the surface; its own record has a doubt; its sort is unchecked against measurements", "r²SCAN": 161.99, "RPBE": 162.09, "PBEsol": 162.19}, {"member": "bare Mo(110)", "note": "2p3/2 of S in COS, bonded to C, and to 2 Mo of the surface; its own record has a doubt; its sort is unchecked against measurements", "r²SCAN": 161.9, "RPBE": 161.99, "PBEsol": 162.08}, {"member": "bare TiN(100)", "note": "2p3/2 of S in COS, bonded to C, and to Ti of the surface; its sort is unchecked against measurements", "r²SCAN": 161.87, "RPBE": 161.85, "PBEsol": 161.9}], "agreement": {"margin": 0.1, "all methods": {"on_each_member's_sign": {"agree": 4, "disagree": 0}, "on_each_pair's_order": {"agree": 4, "disagree": 0, "too_close_to_tell": 2}}, "RPBE against r²SCAN": {"on_each_member's_sign": {"agree": 4, "disagree": 0}, "on_each_pair's_order": {"agree": 4, "disagree": 0, "too_close_to_tell": 2}, "mean_difference": 0.02, "mean_absolute_difference_as_percent_of_the_mean_size": 0.0, "mean_absolute_difference_in_changes_between_members_as_percent_of_their_mean_size": 12.7}, "PBEsol against r²SCAN": {"on_each_member's_sign": {"agree": 4, "disagree": 0}, "on_each_pair's_order": {"agree": 4, "disagree": 0, "too_close_to_tell": 2}, "mean_difference": 0.08, "mean_absolute_difference_as_percent_of_the_mean_size": 0.1, "mean_absolute_difference_in_changes_between_members_as_percent_of_their_mean_size": 19.0}}}, {"quantity": "shift from free COS's S bonded to C, in eV", "methods_and_checks": ["Plane-wave PAW DFT in VASP 6.6.1, as the difference of total energies with and without a core hole, corrected on a surface for the hole's periodic images. Each functional takes the same structure, which r²SCAN+rVV10 in our DFT code relaxed, mostly from a learned potential's proposal. Each element's binding energies are tied to one measured line, so the functionals' agreement on their size shows little, and it's their changes between members that test them. The runs have a frozen core, and on our test molecules r²SCAN's 2p shifts of Al, Si, P and S were on average 6 to 7% larger than all-electron PySCF's, by up to 0.6 eV, and some metals' were off by as large a share or more. A small shift whose initial- and final-state parts nearly cancel can be off by a larger one. A member with unlike atoms of an element gives the sort that its note names. Unless the quantity names an element, that atom can be of another element from one member to the next, as the one that binds comes first. Outside metals each face has its own zero, its vacuum level, so a change of binding energy between faces includes that of their potentials, and spectra wouldn't show it as it stands. Members can differ in their site and coverage, and their own records have the known errors."], "members": [{"member": "bare Ru(0001)", "note": "2p3/2 of S in COS, bonded to C, and to Ru of the surface; counted from free COS's S bonded to C; its sort is unchecked against measurements", "r²SCAN": -2.01, "RPBE": -2.17, "PBEsol": -1.99}, {"member": "Ru(0001), with a quarter layer of O in hcp hollows (2×2)", "note": "2p3/2 of S in COS, bonded to C, and to 2 Ru of the surface; counted from free COS's S bonded to C; its own record has a doubt; its sort is unchecked against measurements", "r²SCAN": -3.49, "RPBE": -3.47, "PBEsol": -3.21}, {"member": "bare Mo(110)", "note": "2p3/2 of S in COS, bonded to C, and to 2 Mo of the surface; counted from free COS's S bonded to C; its own record has a doubt; its sort is unchecked against measurements", "r²SCAN": -4.15, "RPBE": -4.14, "PBEsol": -3.89}, {"member": "bare TiN(100)", "note": "2p3/2 of S in COS, bonded to C, and to Ti of the surface; counted from free COS's S bonded to C; its sort is unchecked against measurements", "r²SCAN": -6.12, "RPBE": -6.1, "PBEsol": -5.9}, {"member": "hydroxylated monoclinic HfO₂(-111), with 2.3 terminal OH and 2.3 bridging OH per nm²", "note": "2p3/2 of S in COS, bonded to C, and to Hf of the surface; counted from free COS's S bonded to C; its own record has a doubt; its sort is unchecked against measurements", "r²SCAN": -3.47, "HSE06": -3.42, "PBEsol": -3.43}], "agreement": {"margin": 0.1, "all methods": {"on_each_member's_sign": {"agree": 5, "disagree": 0}, "on_each_pair's_order": {"agree": 9, "disagree": 0, "too_close_to_tell": 1}}, "PBEsol against r²SCAN": {"on_each_member's_sign": {"agree": 5, "disagree": 0}, "on_each_pair's_order": {"agree": 9, "disagree": 0, "too_close_to_tell": 1}, "mean_difference": 0.164, "mean_absolute_difference_as_percent_of_the_mean_size": 4.3, "mean_absolute_difference_in_changes_between_members_as_percent_of_their_mean_size": 8.3}, "RPBE against r²SCAN": {"on_each_member's_sign": {"agree": 4, "disagree": 0}, "on_each_pair's_order": {"agree": 6, "disagree": 0}, "mean_difference": -0.0275, "mean_absolute_difference_as_percent_of_the_mean_size": 1.3, "mean_absolute_difference_in_changes_between_members_as_percent_of_their_mean_size": 4.2}}}, {"quantity": "O 1s binding energy from the Fermi level, in eV", "methods_and_checks": ["Plane-wave PAW DFT in VASP 6.6.1, as the difference of total energies with and without a core hole, corrected on a surface for the hole's periodic images. Each functional takes the same structure, which r²SCAN+rVV10 in our DFT code relaxed, mostly from a learned potential's proposal. Each element's binding energies are tied to one measured line, so the functionals' agreement on their size shows little, and it's their changes between members that test them. The runs have a frozen core, and on our test molecules r²SCAN's 2p shifts of Al, Si, P and S were on average 6 to 7% larger than all-electron PySCF's, by up to 0.6 eV, and some metals' were off by as large a share or more. A small shift whose initial- and final-state parts nearly cancel can be off by a larger one. A member with unlike atoms of an element gives the sort that its note names. Unless the quantity names an element, that atom can be of another element from one member to the next, as the one that binds comes first. Outside metals each face has its own zero, its vacuum level, so a change of binding energy between faces includes that of their potentials, and spectra wouldn't show it as it stands. Members can differ in their site and coverage, and their own records have the known errors."], "members": [{"member": "bare Ru(0001)", "note": "1s of O in COS, bonded to C; its sort is unchecked against measurements", "r²SCAN": 532.82, "RPBE": 532.67, "PBEsol": 532.71}, {"member": "Ru(0001), with a quarter layer of O in hcp hollows (2×2)", "note": "1s of O in COS, bonded to C, and to Ru of the surface; its own record has a doubt; its sort is unchecked against measurements", "r²SCAN": 530.51, "RPBE": 530.55, "PBEsol": 530.69}, {"member": "bare Mo(110)", "note": "1s of O in COS, bonded to C, and to 2 Mo of the surface; its own record has a doubt; its sort is unchecked against measurements", "r²SCAN": 531.19, "RPBE": 531.23, "PBEsol": 531.42}, {"member": "bare TiN(100)", "note": "1s of O in COS, bonded to C, and to Ti of the surface; its sort is unchecked against measurements", "r²SCAN": 531.31, "RPBE": 531.24, "PBEsol": 531.35}], "agreement": {"margin": 0.1, "all methods": {"on_each_member's_sign": {"agree": 4, "disagree": 0}, "on_each_pair's_order": {"agree": 5, "disagree": 0, "too_close_to_tell": 1}}, "RPBE against r²SCAN": {"on_each_member's_sign": {"agree": 4, "disagree": 0}, "on_each_pair's_order": {"agree": 5, "disagree": 0, "too_close_to_tell": 1}, "mean_difference": -0.035, "mean_absolute_difference_as_percent_of_the_mean_size": 0.0, "mean_absolute_difference_in_changes_between_members_as_percent_of_their_mean_size": 9.6}, "PBEsol against r²SCAN": {"on_each_member's_sign": {"agree": 4, "disagree": 0}, "on_each_pair's_order": {"agree": 5, "disagree": 0, "too_close_to_tell": 1}, "mean_difference": 0.085, "mean_absolute_difference_as_percent_of_the_mean_size": 0.0, "mean_absolute_difference_in_changes_between_members_as_percent_of_their_mean_size": 16.5}}}, {"quantity": "shift from free COS's O bonded to C, in eV", "methods_and_checks": ["Plane-wave PAW DFT in VASP 6.6.1, as the difference of total energies with and without a core hole, corrected on a surface for the hole's periodic images. Each functional takes the same structure, which r²SCAN+rVV10 in our DFT code relaxed, mostly from a learned potential's proposal. Each element's binding energies are tied to one measured line, so the functionals' agreement on their size shows little, and it's their changes between members that test them. The runs have a frozen core, and on our test molecules r²SCAN's 2p shifts of Al, Si, P and S were on average 6 to 7% larger than all-electron PySCF's, by up to 0.6 eV, and some metals' were off by as large a share or more. A small shift whose initial- and final-state parts nearly cancel can be off by a larger one. A member with unlike atoms of an element gives the sort that its note names. Unless the quantity names an element, that atom can be of another element from one member to the next, as the one that binds comes first. Outside metals each face has its own zero, its vacuum level, so a change of binding energy between faces includes that of their potentials, and spectra wouldn't show it as it stands. Members can differ in their site and coverage, and their own records have the known errors."], "members": [{"member": "bare Ru(0001)", "note": "1s of O in COS, bonded to C; counted from free COS's O bonded to C; its sort is unchecked against measurements", "r²SCAN": -2.56, "RPBE": -2.73, "PBEsol": -2.53}, {"member": "Ru(0001), with a quarter layer of O in hcp hollows (2×2)", "note": "1s of O in COS, bonded to C, and to Ru of the surface; counted from free COS's O bonded to C; its own record has a doubt; its sort is unchecked against measurements", "r²SCAN": -4.71, "RPBE": -4.7, "PBEsol": -4.42}, {"member": "bare Mo(110)", "note": "1s of O in COS, bonded to C, and to 2 Mo of the surface; counted from free COS's O bonded to C; its own record has a doubt; its sort is unchecked against measurements", "r²SCAN": -4.6, "RPBE": -4.6, "PBEsol": -4.26}, {"member": "bare TiN(100)", "note": "1s of O in COS, bonded to C, and to Ti of the surface; counted from free COS's O bonded to C; its sort is unchecked against measurements", "r²SCAN": -6.41, "RPBE": -6.41, "PBEsol": -6.16}, {"member": "hydroxylated monoclinic HfO₂(-111), with 2.3 terminal OH and 2.3 bridging OH per nm²", "note": "1s of O in COS, bonded to C, and to Hf of the surface; counted from free COS's O bonded to C; its own record has a doubt; its sort is unchecked against measurements", "r²SCAN": -3.43, "HSE06": -3.4, "PBEsol": -3.4}], "agreement": {"margin": 0.1, "all methods": {"on_each_member's_sign": {"agree": 5, "disagree": 0}, "on_each_pair's_order": {"agree": 9, "disagree": 0, "too_close_to_tell": 1}}, "PBEsol against r²SCAN": {"on_each_member's_sign": {"agree": 5, "disagree": 0}, "on_each_pair's_order": {"agree": 10, "disagree": 0}, "mean_difference": 0.188, "mean_absolute_difference_as_percent_of_the_mean_size": 4.3, "mean_absolute_difference_in_changes_between_members_as_percent_of_their_mean_size": 9.8}, "RPBE against r²SCAN": {"on_each_member's_sign": {"agree": 4, "disagree": 0}, "on_each_pair's_order": {"agree": 5, "disagree": 0, "too_close_to_tell": 1}, "mean_difference": -0.04, "mean_absolute_difference_as_percent_of_the_mean_size": 1.0, "mean_absolute_difference_in_changes_between_members_as_percent_of_their_mean_size": 4.6}}}, {"quantity": "C 1s binding energy from the Fermi level, in eV", "methods_and_checks": ["Plane-wave PAW DFT in VASP 6.6.1, as the difference of total energies with and without a core hole, corrected on a surface for the hole's periodic images. Each functional takes the same structure, which r²SCAN+rVV10 in our DFT code relaxed, mostly from a learned potential's proposal. Each element's binding energies are tied to one measured line, so the functionals' agreement on their size shows little, and it's their changes between members that test them. The runs have a frozen core, and on our test molecules r²SCAN's 2p shifts of Al, Si, P and S were on average 6 to 7% larger than all-electron PySCF's, by up to 0.6 eV, and some metals' were off by as large a share or more. A small shift whose initial- and final-state parts nearly cancel can be off by a larger one. A member with unlike atoms of an element gives the sort that its note names. Unless the quantity names an element, that atom can be of another element from one member to the next, as the one that binds comes first. Outside metals each face has its own zero, its vacuum level, so a change of binding energy between faces includes that of their potentials, and spectra wouldn't show it as it stands. Members can differ in their site and coverage, and their own records have the known errors."], "members": [{"member": "bare Ru(0001)", "note": "1s of C in COS, bonded to O and S; its sort is unchecked against measurements", "r²SCAN": 286.86, "RPBE": 286.57, "PBEsol": 286.73}, {"member": "Ru(0001), with a quarter layer of O in hcp hollows (2×2)", "note": "1s of C in COS, bonded to O and S, and to 3 Ru of the surface; its own record has a doubt; its sort is unchecked against measurements", "r²SCAN": 285.53, "RPBE": 285.51, "PBEsol": 285.69}, {"member": "bare Mo(110)", "note": "1s of C in COS, bonded to O and S, and to 2 Mo of the surface; its own record has a doubt; its sort is unchecked against measurements", "r²SCAN": 284.83, "RPBE": 284.86, "PBEsol": 285.05}, {"member": "bare TiN(100)", "note": "1s of C in COS, bonded to O and S, and to N of the surface; its sort is unchecked against measurements", "r²SCAN": 286.93, "RPBE": 286.76, "PBEsol": 286.93}], "agreement": {"margin": 0.1, "all methods": {"on_each_member's_sign": {"agree": 4, "disagree": 0}, "on_each_pair's_order": {"agree": 5, "disagree": 0, "too_close_to_tell": 1}}, "RPBE against r²SCAN": {"on_each_member's_sign": {"agree": 4, "disagree": 0}, "on_each_pair's_order": {"agree": 5, "disagree": 0, "too_close_to_tell": 1}, "mean_difference": -0.112, "mean_absolute_difference_as_percent_of_the_mean_size": 0.0, "mean_absolute_difference_in_changes_between_members_as_percent_of_their_mean_size": 14.5}, "PBEsol against r²SCAN": {"on_each_member's_sign": {"agree": 4, "disagree": 0}, "on_each_pair's_order": {"agree": 5, "disagree": 0, "too_close_to_tell": 1}, "mean_difference": 0.0625, "mean_absolute_difference_as_percent_of_the_mean_size": 0.0, "mean_absolute_difference_in_changes_between_members_as_percent_of_their_mean_size": 15.9}}}, {"quantity": "shift from free COS's C bonded to O and S, in eV", "methods_and_checks": ["Plane-wave PAW DFT in VASP 6.6.1, as the difference of total energies with and without a core hole, corrected on a surface for the hole's periodic images. Each functional takes the same structure, which r²SCAN+rVV10 in our DFT code relaxed, mostly from a learned potential's proposal. Each element's binding energies are tied to one measured line, so the functionals' agreement on their size shows little, and it's their changes between members that test them. The runs have a frozen core, and on our test molecules r²SCAN's 2p shifts of Al, Si, P and S were on average 6 to 7% larger than all-electron PySCF's, by up to 0.6 eV, and some metals' were off by as large a share or more. A small shift whose initial- and final-state parts nearly cancel can be off by a larger one. A member with unlike atoms of an element gives the sort that its note names. Unless the quantity names an element, that atom can be of another element from one member to the next, as the one that binds comes first. Outside metals each face has its own zero, its vacuum level, so a change of binding energy between faces includes that of their potentials, and spectra wouldn't show it as it stands. Members can differ in their site and coverage, and their own records have the known errors."], "members": [{"member": "bare Ru(0001)", "note": "1s of C in COS, bonded to O and S; counted from free COS's C bonded to O and S; its sort is unchecked against measurements", "r²SCAN": -3.49, "RPBE": -3.59, "PBEsol": -3.32}, {"member": "Ru(0001), with a quarter layer of O in hcp hollows (2×2)", "note": "1s of C in COS, bonded to O and S, and to 3 Ru of the surface; counted from free COS's C bonded to O and S; its own record has a doubt; its sort is unchecked against measurements", "r²SCAN": -4.66, "RPBE": -4.5, "PBEsol": -4.24}, {"member": "bare Mo(110)", "note": "1s of C in COS, bonded to O and S, and to 2 Mo of the surface; counted from free COS's C bonded to O and S; its own record has a doubt; its sort is unchecked against measurements", "r²SCAN": -5.93, "RPBE": -5.73, "PBEsol": -5.44}, {"member": "bare TiN(100)", "note": "1s of C in COS, bonded to O and S, and to N of the surface; counted from free COS's C bonded to O and S; its sort is unchecked against measurements", "r²SCAN": -5.77, "RPBE": -5.64, "PBEsol": -5.4}, {"member": "hydroxylated monoclinic HfO₂(-111), with 2.3 terminal OH and 2.3 bridging OH per nm²", "note": "1s of C in COS, bonded to O and S, and to O of the surface; counted from free COS's C bonded to O and S; its own record has a doubt; its sort is unchecked against measurements. Its energy was slow to settle, probably as electrons drifted into a level that the hole pulls down, so every functional's value may include some or all of that transfer.", "r²SCAN": -1.57, "HSE06": -1.56, "PBEsol": -1.58}], "agreement": {"margin": 0.1, "all methods": {"on_each_member's_sign": {"agree": 5, "disagree": 0}, "on_each_pair's_order": {"agree": 9, "disagree": 0, "too_close_to_tell": 1}}, "PBEsol against r²SCAN": {"on_each_member's_sign": {"agree": 5, "disagree": 0}, "on_each_pair's_order": {"agree": 9, "disagree": 0, "too_close_to_tell": 1}, "mean_difference": 0.288, "mean_absolute_difference_as_percent_of_the_mean_size": 6.8, "mean_absolute_difference_in_changes_between_members_as_percent_of_their_mean_size": 11.4}, "RPBE against r²SCAN": {"on_each_member's_sign": {"agree": 4, "disagree": 0}, "on_each_pair's_order": {"agree": 5, "disagree": 0, "too_close_to_tell": 1}, "mean_difference": 0.0975, "mean_absolute_difference_as_percent_of_the_mean_size": 3.0, "mean_absolute_difference_in_changes_between_members_as_percent_of_their_mean_size": 11.0}}}, {"quantity": "shift from the substrate's own line, of a surface atom that the species has changed, in eV", "methods_and_checks": ["Plane-wave PAW DFT in VASP 6.6.1, as the difference of total energies with and without a core hole, corrected on a surface for the hole's periodic images. Each functional takes the same structure, which r²SCAN+rVV10 in our DFT code relaxed, mostly from a learned potential's proposal. Each element's binding energies are tied to one measured line, so the functionals' agreement on their size shows little, and it's their changes between members that test them. The runs have a frozen core, and on our test molecules r²SCAN's 2p shifts of Al, Si, P and S were on average 6 to 7% larger than all-electron PySCF's, by up to 0.6 eV, and some metals' were off by as large a share or more. A small shift whose initial- and final-state parts nearly cancel can be off by a larger one. A member with unlike atoms of an element gives the sort that its note names. Unless the quantity names an element, that atom can be of another element from one member to the next, as the one that binds comes first. Outside metals each face has its own zero, its vacuum level, so a change of binding energy between faces includes that of their potentials, and spectra wouldn't show it as it stands. Members can differ in their site and coverage, and their own records have the known errors."], "members": [{"member": "bare Ru(0001)", "note": "3d5/2 of surface Ru bonded to 9 Ru, and to S of the species; its sort is unchecked against measurements", "r²SCAN": -0.29, "RPBE": -0.28, "PBEsol": -0.25}, {"member": "Ru(0001), with a quarter layer of O in hcp hollows (2×2)", "note": "3d5/2 of surface Ru bonded to O and 9 Ru, and to C of the species; its own record has a doubt; its sort is unchecked against measurements", "r²SCAN": 0.07, "RPBE": 0.07, "PBEsol": 0.06}, {"member": "bare Mo(110)", "note": "3d5/2 of surface Mo bonded to 10 Mo, and to C of the species; its own record has a doubt; its sort is unchecked against measurements", "r²SCAN": -0.15, "RPBE": -0.17, "PBEsol": -0.18}, {"member": "bare TiN(100)", "note": "2p3/2 of surface Ti bonded to 5 N, and to O of the species; its sort is unchecked against measurements", "r²SCAN": 0.24, "RPBE": 0.19, "PBEsol": 0.17}, {"member": "hydroxylated monoclinic HfO₂(-111), with 2.3 terminal OH and 2.3 bridging OH per nm²", "note": "4f7/2 of surface Hf bonded to 6 O, and to O of the species; its own record has a doubt; its sort is unchecked against measurements", "r²SCAN": 0.27, "HSE06": 0.31, "PBEsol": 0.25}], "agreement": {"margin": 0.1, "all methods": {"on_each_member's_sign": {"agree": 4, "disagree": 0, "too_close_to_tell": 1}, "on_each_pair's_order": {"agree": 8, "disagree": 0, "too_close_to_tell": 2}}, "PBEsol against r²SCAN": {"on_each_member's_sign": {"agree": 4, "disagree": 0, "too_close_to_tell": 1}, "on_each_pair's_order": {"agree": 8, "disagree": 0, "too_close_to_tell": 2}, "mean_difference": -0.018, "mean_absolute_difference_as_percent_of_the_mean_size": 16.7, "mean_absolute_difference_in_changes_between_members_as_percent_of_their_mean_size": 15.9}, "RPBE against r²SCAN": {"on_each_member's_sign": {"agree": 3, "disagree": 0, "too_close_to_tell": 1}, "on_each_pair's_order": {"agree": 6, "disagree": 0}, "mean_difference": -0.015, "mean_absolute_difference_as_percent_of_the_mean_size": 10.7, "mean_absolute_difference_in_changes_between_members_as_percent_of_their_mean_size": 11.0}}}]}